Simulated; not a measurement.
{"formula": "LaMgTe2", "space_group": "Amm2", "property": "magnetic ground state among collinear orders", "method": {"name": "r²SCAN+rVV10", "program": "dft", "known_error": "On metals with no moment on V to Ni or in an f shell in our tests, it told rightly whether a magnet has a net moment or is an antiferromagnet in 4 of 7, gave moments to 7 of 18 that have no magnetic order, and made weak magnets' moments several times too large. Its competing phases and elements may have used any of our builds. Put on one zero, their energies agreed within 0.13 meV per atom in nine of ten, but about one magnetic run in fifty ended in another state."}, "notes": ["The moments are spins alone, and a site's is that within a sphere whose radius is about 0.4 of its atom's shortest bond.", "The values leave out spin–orbit coupling."], "caution": "Some of these results are doubtful; see the notes after them.", "structure": {"cell": {"a": 4.493, "b": 4.273, "c": 12.684}, "sites": [["La", "2a", 0, 0, 0], ["Mg", "2b", 0.5, 0, 0.2183], ["Te", "2a", 0, 0, 0.703], ["Te", "2b", 0.5, 0, 0.4361]], "relaxed_in": "r²SCAN+rVV10", "starting_structure": "a calculated one from the Alexandria database"}, "values": {"magnetic_order": "antiferromagnetic", "kind_of_order_is_decided_in_this_method": true, "net_moment_μB_per_formula_unit": 0.0, "site_moments_μB": {"La": [0.12, -0.12], "Mg": [0.06, -0.06]}, "list_of_orders": [{"order": "the ground state's order", "energy_meV_per_magnetic_atom": -15.8}, {"order": "parallel spins", "energy_meV_per_magnetic_atom": 0}]}, "ground_state": {"method": "r²SCAN+rVV10", "program": "dft", "energy_above_hull_meV_per_atom": 52}, "notes_on_the_results": {"notes": ["By their coarse meshes of k-points, the list's energies can be several meV off.", "Spins are opposed in all of the La–La pairs at 4.27 Å and in none at 4.49 Å. The spins form alternating (011) layers, 4.0 Å apart. The pairs that Te bridges at over 140° are La–Te–La at 6.20 Å (151°), all opposed; and La–Te–La at 6.69 Å (140°), half opposed. Only some starts reach its moments, and DFT often gives such a metal moments that the real one lacks, so this one's may not be real.", "This is the lowest state found from six collinear starts. The list's distances and energies, per La, are from rougher runs with fewer k-points, on the structure relaxed from parallel spins. With the two compared states relaxed and with the full k-points, this state lies 14.7 meV per La below the state without moments.", "The ground state's bands, in r²SCAN+rVV10, touch or overlap only slightly, and that functional can close a real gap."]}}